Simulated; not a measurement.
{"formula": "Sr6MgW4O18", "space_group": "P1", "property": "Bader charges", "method": {"name": "r²SCAN+U (U = 3 eV on W), with Bader's analysis of the density", "program": "our DFT code", "known_error": "In our tests on over 100 crystals, our DFT code's and VASP's mean charges of an element differed by 0.01 e in the median, and by about 0.3 e at most, in perchlorates, where our DFT code's match a calculation with all the electrons."}, "notes": ["Sites are numbered by element in the order of the structure's list, and are given only where an element's atoms differ by 0.05 e or more.", "A Bader charge is not an oxidation state: in a salt it's usually smaller, and in an alloy it also counts how the atoms share the space.", "Our own script averages the atoms' charges, and gives any maximum of the density on a bond between two like atoms of a non-metal or metalloid to those atoms.", "The values leave out spin–orbit coupling.", "The remaining notes are on the crystal's structure and ground state.", "The gap in r²SCAN+U may be too narrow, but a U on Mo or W can also open a gap in a crystal that is really a metal.", "The magnetic orders were compared without spin–orbit coupling, which is strong on W, and can change which is lowest.", "r²SCAN+U can choose the wrong magnetic order, or give one to a crystal that really has none.", "A U can give moments to a compound with one d electron that really has none, as it does the metal SrVO₃, and VO₂, whose ions really pair."], "caution": "The crystal's structure or ground state is in some doubt; see the notes after the results.", "values": {"mean_charges_e": {"Sr": 1.65, "Mg": 1.74, "W": 2.94, "O": -1.3}, "charges_of_unlike_sites_e": {"Sr1": 1.65, "Sr2": 1.65, "Sr3": 1.69, "Sr4": 1.65, "Sr5": 1.64, "Sr6": 1.62, "W1": 3.1, "W2": 2.74, "W3": 2.78, "W4": 3.14, "O1": -1.22, "O2": -1.26, "O3": -1.35, "O4": -1.19, "O5": -1.34, "O6": -1.35, "O7": -1.25, "O8": -1.34, "O9": -1.3, "O10": -1.36, "O11": -1.2, "O12": -1.33, "O13": -1.43, "O14": -1.34, "O15": -1.18, "O16": -1.32, "O17": -1.42, "O18": -1.21}, "mean_basin_volumes_Å3": {"Sr": 17.1, "Mg": 5.0, "W": 9.7, "O": 15.1}}, "structure": {"cell": {"a": 6.807, "b": 7.147, "c": 8.96, "alpha": 78.31, "beta": 79.19, "gamma": 85.99}, "sites": [["Sr", "1a", 0, 0, 0], ["Sr", "1a", 0.1011, 0.9111, 0.5219], ["Sr", "1a", 0.2583, 0.3801, 0.2564], ["Sr", "1a", 0.4357, 0.2125, 0.7611], ["Sr", "1a", 0.6226, 0.6235, 0.4462], ["Sr", "1a", 0.7555, 0.5055, 0.0221], ["Mg", "1a", 0.6294, 0.7957, 0.768], ["W", "1a", 0.0116, 0.4344, 0.6381], ["W", "1a", 0.217, 0.6228, 0.8411], ["W", "1a", 0.5129, 0.9362, 0.137], ["W", "1a", 0.6882, 0.1003, 0.3608], ["O", "1a", 0.0111, 0.5929, 0.4504], ["O", "1a", 0.0852, 0.6167, 0.0402], ["O", "1a", 0.0804, 0.3456, 0.8521], ["O", "1a", 0.1483, 0.2318, 0.5745], ["O", "1a", 0.2868, 0.5682, 0.6293], ["O", "1a", 0.3065, 0.8808, 0.7786], ["O", "1a", 0.3107, 0.0854, 0.0618], ["O", "1a", 0.4225, 0.966, 0.3634], ["O", "1a", 0.4878, 0.6684, 0.1926], ["O", "1a", 0.4858, 0.5513, 0.8713], ["O", "1a", 0.5467, 0.3001, 0.4277], ["O", "1a", 0.6248, 0.2042, 0.1492], ["O", "1a", 0.6719, 0.9257, 0.9292], ["O", "1a", 0.703, 0.9333, 0.5492], ["O", "1a", 0.7576, 0.366, 0.6741], ["O", "1a", 0.7709, 0.8863, 0.2401], ["O", "1a", 0.932, 0.6733, 0.7524], ["O", "1a", 0.9422, 0.1828, 0.3143]], "relaxed_in": "r²SCAN+U (U = 3 eV on W)", "starting_structure": "a calculated one from the Alexandria database"}, "ground_state": {"method": "r²SCAN+U", "program": "our DFT code", "energy_above_hull_meV_per_atom": 110, "magnetic_order": "ferrimagnetic"}, "notes_on_the_results": {"notes": ["The remaining notes are on the crystal's structure and ground state.", "The lowest calculated mixture of competing phases rests on the fitted energy of W, with which that metal's compounds are usually off by 0.1 eV for each of its atoms, and seldom by over 0.3. Alloys and other metal-rich compounds of W are left out in r²SCAN+U, and one of them might lower the mixture.", "Its opposed W moments are equal, as in an antiferromagnet, and it counts as ferrimagnetic only because no symmetry relates their sites."]}, "run_times": {"this_property": ["Our DFT code, r²SCAN+U single point with Bader charges (29 atoms, 112 k-points, spin-polarised): 3.2 min on 16 vCPUs (AMD EPYC)."]}}